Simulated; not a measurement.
{"formula": "NiMnSe4", "space_group": "P2/m", "property": "plasma frequency and Fermi velocity", "method": {"name": "r²SCAN+rVV10", "program": "The DFT code and BoltzTraP2 26.3.1", "known_error": "In our tests on 28 metals, its plasma frequencies missed the measured ones by 13% in the median and were mostly too high, most of all in the magnets Fe and FeSn, at 1.7 and 2.6 times the measured."}, "notes": ["BoltzTraP2 interpolated the bands from 248 irreducible k-points. The sums over the Fermi surface are at 300 K, without spin–orbit coupling. The plasma frequency is Drude's, unscreened. All electrons are taken to have one mean free path λ, which isn't calculated. Correlations that make electrons heavier are left out.", "These are the figures of the magnetic order that is given, and can change much with that order.", "The remaining notes are on the crystal's structure and ground state.", "Without a U, r²SCAN+rVV10 can turn an insulating sulfide or selenide with moments into a metal, as r²SCAN did GaV₄S₈ in our tests, though most such metals had no gap in HSE06 either.", "r²SCAN+rVV10 can give a metal moments that are too large, or that the real one lacks, and can choose the wrong order."], "values": {"plasma_frequency_eV": 2.3, "rms_fermi_velocity_1e5_m_per_s": 3.57, "resistivity_times_mean_free_path_1e-16_ohm_m2": 34.2, "lowest_plasma_frequency_eV": 2.1, "highest_plasma_frequency_eV": 2.4, "resistivity_times_mean_free_path_along_best_axis_1e-16_ohm_m2": 30.6, "resistivity_times_mean_free_path_along_worst_axis_1e-16_ohm_m2": 40.3}, "structure": {"cell": {"a": 6.062, "b": 3.52, "c": 6.061, "beta": 109.63}, "sites": [["Ni", "1a", 0, 0, 0], ["Mn", "1e", 0.5, 0.5, 0], ["Se", "2m", 0.2478, 0, 0.7624], ["Se", "2n", 0.2355, 0.5, 0.2291]], "relaxed_in": "r²SCAN+rVV10", "starting_structure": "a calculated one from the Alexandria database"}, "ground_state": {"method": "r²SCAN+rVV10", "program": "dft", "energy_above_hull_meV_per_atom": 42, "magnetic_order": "antiferromagnetic"}, "notes_on_the_results": {"notes": ["The plasma frequency is 2.10 eV at 4° from the normal to the ab plane and 2.40 across that direction, with a root mean square of 2.30. On their own k-mesh, these sums have 0.32 states per eV and atom at the Fermi level.", "The resistivity times λ is 30.6 × 10⁻¹⁶ Ω m² at 4° from a, 33.2 along b and 40.3 at 4° from the normal to the ab plane, with a harmonic mean of 34.2."]}, "run_times": {"this_property": ["r²SCAN+rVV10 single point with band energies, 3 runs (12 atoms, 336 k-points, spin-polarised): from 36 s (bands at 90 k-points) to 70 s (bands at 320 k-points) on 16 vCPUs (AMD EPYC), summing to 2.8 min.", "BoltzTraP2, band interpolation and Boltzmann transport, 2 runs (12 atoms): 4 s (14 bands, 90 irreducible k-points) and 4 s (16 bands, 248 irreducible k-points) on 4 vCPUs (Intel Xeon).", "Together these used 45 vCPU-minutes."]}}